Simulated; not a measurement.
{"formula": "CdS", "space_group": "P6_3mc", "property": "a dopant's or impurity's charge states, levels and formation energy", "of": {"defect": "Na on Cd's site"}, "series": ["Guests on Cd's site in CdS (P6_3mc)", "Na on Cd's site in different crystals"], "results": {"r²SCAN+rVV10": {"method": {"name": "r²SCAN+rVV10 supercell at one k-point, searched from several starting structures in PBEsol, corrected for its size, and set against HSE06's band edges, with the energies of the states that are stable or nearly so from a larger supercell of 96 atoms", "program": "VASP 6.6.1 for the supercells and the alignment of the band edges, and our DFT code for the host's permittivities, gap in HSE06 and competing phases, with our own scripts for the search, the relaxations and the size correction", "known_error": "As it's run here, 23 levels of single acceptors were 0.20 eV from measured ones on average, or 48% of their mean depth, and mostly too deep. It gave no value for 1 more, which may be the harder ones. The tests of the method as it's run here weren't blind: the calculation, and our rules for which values count, were refined after results on those cases had been seen, though nothing was fitted to them. With earlier builds and no larger supercell, a blind test missed our pass mark on 15 acceptors, whose depths were 0.20 eV from measured ones on average (75% of the mean depth), and mostly too large. Localised holes have come out as much as 0.8 eV too deep, which for Zn in Ga₂O₃ was 108% of the measured depth. Formation energies were checked only for 8 interstitial 3d metals in Si, and were 0.43 eV (16%) from measured ones on average, and mostly too low.", "formation_energies": "They are VASP's, all raised by 0.06 eV, which is our DFT code's difference from it on single points at a charge of −1, each with its own elements. That is because VASP's PAW files here are lighter."}, "values": {"host_band_gap_in_HSE06_eV": 2.23, "stable_charges": [1, 0, -1], "transition_levels": [{"charges": "+1/0", "above_valence_band_eV": null, "below_conduction_band_eV": null}, {"charges": "0/-1", "rests_on": "the carrier's orbital in the distorted cell without it, which avoids self-interaction", "above_valence_band_eV": 0.32, "below_conduction_band_eV": 1.91}], "formation_energy_with_fermi_level_at_valence_band_top_eV": {"+1": 1.5, "0": 1.54, "-1": 1.85}, "formation_energy_with_fermi_level_in_mid_gap_eV": 0.74, "growth_for_these_energies": {"favours_the_defect": "most", "chemical_potentials_from_elements_at_0_K_eV": {"Na": -1.99, "Cd": -1.49}, "in_equilibrium_with": ["solid NaS₂ from the Materials Project", "solid Na₄Cd₃S₅ (structure by analogy)"]}, "unpaired_electrons": {"+1": 0, "0": 1, "-1": 0}}, "bader_charges": {"method": "Bader's partition of r²SCAN+rVV10's density in our DFT code, on VASP's structures and spins, in units of e. They are usually much smaller than formal charges.", "by_the_cell's_charge": {"+1": {"guest": 0.84, "atom_that_it_replaces": 0.94, "nearest_neighbours": [{"element": "S", "count": 4, "mean_charge": -0.78, "in_the_perfect_crystal": -0.94}]}, "−1": {"guest": 0.84, "atom_that_it_replaces": 0.94, "nearest_neighbours": [{"element": "S", "count": 4, "mean_charge": -1.02, "in_the_perfect_crystal": -0.94}]}}}, "second_code": {"method": "Our DFT code repeated the stable states in r²SCAN+rVV10 as single points on VASP's structures and spins, with its own PAW files and its own energies of the elements. It then searched each for a lower electronic state, with the spin free and the atoms held. The structures, the band edges, any change in a larger supercell and any hydrogen-like estimate are taken from the first calculation, so those aren't checked. For a localised carrier only the closed shell at its structure was repeated, since its energy is taken from that.", "levels_above_valence_band": {"(0/−1)": {"VASP_eV": 0.32, "dft_eV": 0.33, "difference_as_percent_of_the_gap": 0.5}}, "formation_energy_from_the_elements_in_mid_gap": {"VASP_eV": 0.18, "dft_eV": 0.24, "difference_as_percent": 32.2}, "search_by_charge": {"+1": "It found no state more than 0.05 eV lower.", "−1": "It found no state more than 0.05 eV lower."}}}, "HSE06": {"method": {"name": "HSE06 supercell at one k-point, with the atoms relaxed from where r²SCAN+rVV10 left them after a search in PBEsol, and corrected for its size, with r²SCAN+rVV10's changes of energy in a larger supercell of 96 atoms", "program": "Our DFT code, after the semilocal runs in VASP 6.6.1, with our own scripts for the search, the relaxations and the size correction", "known_error": "As it's run here, 22 levels of single acceptors were 0.12 eV from measured ones on average, or 29% of their mean depth. It gave no value for 2 more, which may be the harder ones. The tests of the method as it's run here weren't blind: the calculation, and our rules for which values count, were refined after results on those cases had been seen, though nothing was fitted to them. It usually binds a localised hole less deeply than the study in r²SCAN does."}, "values": {"host_band_gap_eV": 2.23, "stable_charges": null, "transition_levels": [{"charges": "+1/-1", "above_valence_band_eV": null, "below_conduction_band_eV": null}]}}, "DD-RSH-CAM": {"method": {"name": "DD-RSH-CAM supercell at one k-point, with the atoms relaxed from where r²SCAN+rVV10 left them after a search in PBEsol, and corrected for its size, with r²SCAN+rVV10's changes of energy in a larger supercell of 96 atoms", "program": "Our DFT code, after the semilocal runs in VASP 6.6.1, with our own scripts for the search, the relaxations and the size correction", "known_error": "As it's run here, 20 levels of single acceptors were 0.53 eV from measured ones on average, or 122% of their mean depth, and mostly too deep. We count that as a miss. It gave no value for 4 more, which may be the harder ones. The tests of the method as it's run here weren't blind: the calculation, and our rules for which values count, were refined after results on those cases had been seen, though nothing was fitted to them. Localised holes have come out over 1 eV too deep, which for Li in MgO is over 150% of the measured depth."}, "values": {"host_band_gap_eV": 2.81, "stable_charges": [1, -1], "transition_levels": [{"charges": "+1/-1", "above_valence_band_eV": 0.66, "below_conduction_band_eV": 2.15}]}}}, "formation_energy_from_the_elements_in_mid_gap": {"about": "The guest comes from its element at 0 K, and any atom that it replaces returns to its own, so no compound limits their chemical potentials. The Fermi level is in the middle of HSE06's gap, and each method has its own lowest charge there. The elements have r²SCAN's structures and magnetic orders in each method, but for weak moments and moves worth under 0.05 eV, and any change that r²SCAN found in a larger supercell is added in each. Unless it's noted otherwise, the r²SCAN and rev-vdW-DF2 values are VASP's, shifted by our DFT code's difference from it on single points in r²SCAN. The HSE06 value comes from the same code and supercells as its levels, with no dispersion forces. The rev-vdW-DF2 value comes from single points in VASP on r²SCAN's structures and spins, at each charge within 0.5 eV of the lowest in r²SCAN. HSE06's and rev-vdW-DF2's formation energies haven't been checked against measurements.", "r²SCAN+rVV10": {"program": "VASP, shifted towards our DFT code", "charge": -1, "energy_eV": 0.24}, "HSE06": {"no_value": "It isn't settled in this method."}, "rev-vdW-DF2": {"program": "VASP, shifted towards our DFT code", "charge": -1, "energy_eV": 0.23}, "agreement": {"on_the_sign": "they agree", "spread_eV": 0.01, "spread_as_percent_of_the_mean_size": 4}}, "explaining_quantities": {"about": "These are for the first supercell, and the charges that came out stable, except those whose energy is only an estimate. Each functional relaxes from the last one's structure, and stops once it's predicted to gain under 8 meV more (16 in r²SCAN, after its first step), so distances may be a few hundredths of an Å off its own minimum, or still the last one's. One k-point can split bonds that should be equal, by as much as 6% for a soft centre in a narrow gap, and so a splitting of that size doesn't show a real distortion. A guest's move off its site may be false too. Orbitals are Kohn–Sham ones at the supercell's one k-point, which misses the band edges, and count from that functional's own valence-band top with no correction for the cell's charge, so they aren't transition levels. The nearest atoms needn't all be bonded.", "host_band_edges_on_r²SCAN+rVV10's_structure_with_the_mean_potentials_aligned": {"r²SCAN+rVV10": {"valence_band_top_eV": 0.0, "conduction_band_bottom_eV": 1.6}, "HSE06": {"valence_band_top_eV": -0.38, "conduction_band_bottom_eV": 1.85}}, "host_static_permittivity_in_r²SCAN_principal_values": [8.5, 8.5, 9.1], "r²SCAN+rVV10": {"moments_and_shares": "within VASP's atomic spheres", "nearest_atoms_of_the_replaced_atom_Å": {"S": [2.53, 2.53, 2.53, 2.54]}, "by_charge": {"+1": {"nearest_atoms_Å": {"S": [2.53, 2.53, 2.63, 2.69]}, "guest_off_its_site_Å": 0.65, "largest_move_of_a_host_atom_Å": 1.09, "the_cell's_moment_μB": 0, "highest_filled_orbital": {"eV": -0.16, "percent_on_the_guest": 0}, "lowest_empty_orbital": {"eV": 2.22, "percent_on_the_guest": 0}}, "0": {"nearest_atoms_Å": {"S": [2.62, 2.62, 2.62, 2.96]}, "guest_off_its_site_Å": 0.06, "largest_move_of_a_host_atom_Å": 0.36, "percent_of_the_trapped_carrier_on_the_guest": 0}, "-1": {"no_atom_moved_in_this_functional": true, "nearest_atoms_Å": {"S": [2.63, 2.63, 2.64, 2.64]}, "guest_off_its_site_Å": 0.03, "largest_move_of_a_host_atom_Å": 0.13, "the_cell's_moment_μB": 0, "highest_filled_orbital": {"eV": -0.07, "percent_on_the_guest": 0}, "lowest_empty_orbital": {"eV": 2.64, "percent_on_the_guest": 0}}}}, "HSE06": {"moments_and_shares": "Hirshfeld's and Voronoi's, in our DFT code", "nearest_atoms_of_the_replaced_atom_Å": {"S": [2.53, 2.53, 2.53, 2.54]}, "by_charge": {"+1": {"is_settled": false, "nearest_atoms_Å": {"S": [2.54, 2.54, 2.64]}, "guest_off_its_site_Å": 0.65, "largest_move_of_a_host_atom_Å": 1.11, "the_cell's_moment_μB": 0, "highest_filled_orbital": {"eV": -0.18, "percent_on_the_guest": 1}, "lowest_empty_orbital": {"eV": 2.97, "percent_on_the_guest": 1}}, "-1": {"is_settled": false, "no_atom_moved_in_this_functional": true, "nearest_atoms_Å": {"S": [2.63, 2.63, 2.64, 2.64]}, "guest_off_its_site_Å": 0.03, "largest_move_of_a_host_atom_Å": 0.13, "the_cell's_moment_μB": 0, "highest_filled_orbital": {"eV": -0.09, "percent_on_the_guest": 1}, "lowest_empty_orbital": {"eV": 3.27, "percent_on_the_guest": 1}}}}, "DD-RSH-CAM": {"moments_and_shares": "Hirshfeld's and Voronoi's, in our DFT code", "nearest_atoms_of_the_replaced_atom_Å": {"S": [2.53, 2.53, 2.53, 2.54]}, "by_charge": {"+1": {"nearest_atoms_Å": {"S": [2.53, 2.53, 2.63, 2.69]}, "guest_off_its_site_Å": 0.65, "largest_move_of_a_host_atom_Å": 1.11, "the_cell's_moment_μB": 0, "highest_filled_orbital": {"eV": -0.18, "percent_on_the_guest": 2}, "lowest_empty_orbital": {"eV": 3.58, "percent_on_the_guest": 1}}, "-1": {"nearest_atoms_Å": {"S": [2.62, 2.62, 2.62, 2.63]}, "guest_off_its_site_Å": 0.03, "largest_move_of_a_host_atom_Å": 0.11, "the_cell's_moment_μB": 0, "highest_filled_orbital": {"eV": -0.09, "percent_on_the_guest": 1}, "lowest_empty_orbital": {"eV": 3.9, "percent_on_the_guest": 1}}}}}, "structure": {"host": {"relaxed_in": "r²SCAN+rVV10", "relaxed_by": "our DFT code", "cell": {"a": 4.144, "c": 6.736}, "sites": [["Cd", "2b", "1/3", "2/3", 0], ["S", "2b", "1/3", "2/3", 0.3768]], "starting_structure": "a measured one from the Crystallography Open Database"}, "defect_in_r²SCAN+rVV10": {"supercell_vectors_Å": [[8.287, 0.0, -6.736], [-4.144, 7.177, -6.736], [4.144, 7.177, 6.736]], "the_16_nearest_atoms_from_the_guest_by_charge_Å": {"+1": [["S", -0.14, -0.46, 2.48], ["S", -0.18, 2.13, -1.35], ["S", 0.94, -2.02, -1.4], ["S", -1.18, -1.98, -1.39], ["Cd", 1.89, 3.11, -0.39], ["Cd", -0.12, 1.94, 3.12], ["Cd", -2.22, 3.09, -0.31], ["Cd", 1.88, -1.76, 3.1], ["Cd", -2.18, -1.74, 2.98], ["S", 1.94, 3.03, 2.14], ["Cd", -0.15, 1.99, -3.81], ["Cd", 4.35, -0.27, -0.18], ["S", -2.2, 3.05, 2.21], ["S", 3.96, -0.6, 2.21], ["S", 3.97, 1.91, -1.22], ["Cd", 1.75, -1.76, -3.85]], "0": [["S", 2.17, -1.23, -0.77], ["S", -2.17, -1.23, -0.78], ["S", 0.0, 2.51, -0.77], ["S", 0.03, 0.03, 2.96], ["Cd", -2.06, -1.17, -3.28], ["Cd", 2.11, -1.18, -3.27], ["Cd", 0.03, 2.42, -3.27], ["S", 0.02, 0.03, -4.1], ["Cd", -2.09, -3.57, 0.04], ["Cd", 2.11, -3.58, 0.02], ["Cd", 4.17, 0.0, 0.03], ["Cd", -2.06, 3.63, 0.03], ["Cd", -4.18, -0.01, 0.03], ["Cd", 2.07, 3.63, 0.03], ["Cd", -2.15, -1.21, 3.44], ["Cd", 2.21, -1.24, 3.41]], "-1": [["S", -2.14, -1.25, -0.88], ["S", 2.17, -1.21, -0.87], ["S", 0.01, 2.49, -0.88], ["S", 0.03, 0.03, 2.64], ["Cd", -2.02, -1.16, 3.39], ["Cd", -2.05, -1.2, -3.36], ["Cd", 2.11, -3.55, -0.04], ["Cd", -2.08, -3.57, 0.01], ["Cd", -4.13, -0.02, -0.05], ["Cd", -2.02, 3.61, 0.0], ["Cd", 2.08, -1.16, 3.39], ["Cd", 2.13, -1.16, -3.36], ["Cd", 2.06, 3.6, -0.04], ["Cd", 4.15, -0.01, 0.0], ["Cd", 0.05, 2.4, 3.39], ["Cd", 0.02, 2.45, -3.36]]}}}, "notes": {"on all the methods": ["Charges from +1 to −1 were calculated, in a supercell of 48 atoms whose images lie 10.7 Å apart. There, at one mean-value k-point, away from Γ, VASP relaxed 29 defect structures with PBEsol, and then, with r²SCAN+rVV10, the best at each charge that the defect held. A relaxation stops, often at its first step in the second functional, once it is predicted to gain under 4 meV more in the first or 8 meV in the second (16 after its first step), and that gain is counted. One that runs out of steps may have up to 50 meV left. The size correction (after Kumagai and Oba) uses a static permittivity of 8.5 to 9.1 by axis. Of the structures in PBEsol, 16 began from random distortions, at charges of +1 and −1, and twelve of these came to no usable end. Where PBEsol left other forms near the best there, the lowest few were relaxed in r²SCAN+rVV10 too. Last, one in PBEsol began from the best structure of a nearby charge. That stage found no clearly lower state that is counted.", "This Na has no valence electron left to give once the defect's charge is −1, so at +1 the further holes are on the host's atoms.", "Only the nearest neighbours are listed, so longer bonds may be left out.", "Every value leaves out spin–orbit coupling, which in r²SCAN+rVV10 hardly changes the host's gap.", "The host was relaxed with its symmetry kept. On a coarser k-mesh that both codes took, VASP's gap with the supercell's PAW files differs from our DFT code's in HSE06 by −0.007 eV (−0.3%), and in DD-RSH-CAM by +0.011 eV (+0.4%).", "DD-RSH-CAM's share of exact exchange comes from the electronic permittivity in r²SCAN, and wasn't made self-consistent. Fitted to the screening in the random-phase approximation on r²SCAN's bands, its inverse range is 1.25 Å⁻¹.", "The search can still miss a lower structure. In 91 settled defects of a random sample, twelve further random starting structures at each charge that they held lowered the least energy at some Fermi level by over 0.1 eV in 11, in r²SCAN's first supercell. The median of those falls was 0.4 eV (17% of the gap), and the largest 1.9 eV. Counting unstable charges too, 27 of 424 states fell by over 0.1 eV. This record's values include no such further random structures.", "To scale any error here, 0.1 eV is 4.5% of this crystal's gap in HSE06. The tests and other runs of ours that the methods' notes cite mostly used earlier builds of the programs."], "on r²SCAN+rVV10": ["Aligned by the mean electrostatic potential, HSE06's valence-band top lies 0.38 eV below r²SCAN+rVV10's, and its conduction-band bottom 0.26 eV above r²SCAN+rVV10's, whose gap is 1.60 eV with the supercell's settings. Unless it is said below, a deep level stays put while those edges move, so its depth changes by that edge's shift.", "With r²SCAN+rVV10, VASP also relaxed the states that are stable or nearly so in a larger supercell, of 96 atoms whose images lie 13.5 Å apart, and corrected them likewise. That changed their energies by +0.01 eV at +1, 0.00 eV at 0 with the hole trapped and 0.00 eV at −1. The results include those changes, while the structures are the first cell's. Any other charge takes the change of the nearest one that was repeated without a trapped carrier. Counting from the valence-band top, the first cell alone gave (+1/0) unsettled at 0.05 eV; (0/−1) at 0.32 eV.", "The level (+1/0) isn't settled, since if the localised hole comes out too deep, it comes out too near the valence band. The crossing (+1/−1) doesn't depend on that, and lies 0.18 eV above the valence-band top. At the level (0/−1) the hole is localised on a single S (one with 3 Cd and 1 Na neighbours), though it is at the point of spreading. Its energy is taken from the orbital that it empties, in the distorted cell with that orbital filled, since r²SCAN would spread it out, and moves with the valence-band top from r²SCAN to HSE06.", "At a charge of −1, it has 4 S at 2.64 Å, where Cd had 4 S at 2.53 Å. At a charge of +1, it has 4 S at 2.53 to 2.69 Å, where Cd had 4 S at 2.53 Å, and lies 0.7 Å off the site, and 2 S atoms have moved 1.1 Å off their sites, and two S have formed a bond of 2.11 Å. At a charge of 0 the defect has the localised hole. 51% of its orbital is on one S, with 8% on another S nearby. The first S's 3 bonds to Cd, of 2.49 Å, lengthen by 0.07 Å, and its bond to Na, of 2.64 Å, lengthens by 0.32 Å. The S moves 0.29 Å relative to those neighbours.", "The following capture's numbers are only for information, and aren't settled, since the carrier is loosely trapped, and in an earlier test in GaN such a one's emission came out 0.8 eV too low, or 23% of its gap. At a charge of 0 the defect can capture an electron from the conduction-band bottom, which frees 1.91 eV. The atoms then move, by 3.5 amu^½ Å in mass-weighted distance, and give 0.28 eV to phonons, so the emission peaks at 1.63 eV. That relaxation includes its change of −0.12 eV from the first supercell to the larger one in r²SCAN+rVV10. Of the first supercell's 0.40 eV, 0.12 eV is the correction for the cell's size, mostly for the ions' polarisation beyond it. The motion and its forces are only those within the cell. By the forces that set off that motion, the phonons' mean energy is 21 meV, and so the Huang–Rhys factor is 13. That makes the band 0.18 eV wide at half its height in the cold, and 0.29 eV at 300 K. The two states' parabolas cross 2.4 eV up, which is the classical barrier to capture without light. Any error in HSE06's gap passes into these energies.", "These numbers aren't settled, and are only for information. Counted from the valence-band top, the runs put the level (+1/0) at 0.04 eV.", "With the Fermi level less than 0.38 eV below the conduction-band bottom its energy is below zero, so it would form until it had pushed the Fermi level back.", "In GaN, two holes that spread as far over their neighbours as this one still came out about 0.2 eV too deep, or 6% of its gap, in the larger supercell. The charge 0 is stable by only 0.14 eV, which is within this method's error, so it may not be stable at all.", "The chemical potentials rest on energies at 0 K in r²SCAN+rVV10, by our DFT code, of the elements, the host and any competing phases, each relaxed within its symmetry and searched for lower magnetic states in small cells. Those phases were picked from lists of known and predicted crystals by earlier calculations and learned potentials' estimates, so one may have been missed. Unmeasured cells that seem to be only the host with a little of the guest weren't counted.", "The potentials depend on a compound of which our lists have no measured structure. If it isn't really so stable, the defect would usually cost less."], "on HSE06": ["Our DFT code then relaxed the perfect cell and three of the defect's structures in HSE06, on the same lattice but without dispersion forces. The perfect cell's atoms hardly moved. The valence-band top and the gap of 2.23 eV are HSE06's by our DFT code for the crystal's own cell, whose atoms were relaxed likewise, but on a k-mesh and with its symmetry kept. That hardly changed the gap.", "At each structure's end our DFT code searched for a lower electronic state, with the net spin free. The atoms were held in that search, so it can miss a state that is lower only once they have moved. For the states that count it found none more than 0.03 eV lower.", "With r²SCAN+rVV10, VASP also relaxed the states that are stable or nearly so in a larger supercell, of 96 atoms whose images lie 13.5 Å apart, and corrected them likewise. That changed their energies by +0.01 eV at +1, 0.00 eV at 0 and 0.00 eV at −1. HSE06 wasn't run in that cell, and its energies at those charges are given the same changes. Any other charge takes the change of the nearest one that was repeated without a trapped carrier. Where its own hole is spread and not trapped, that state takes the change of the one without it.", "As the Fermi level rises through the gap, the defect's charge seems to go from +1 to −1. (+1/−1) isn't settled: at a charge of 0, the study in r²SCAN, with self-interaction taken out, traps its hole, and the hybrid binds it less than that study does, and by under 0.6 eV if at all, starting from a structure from that study. Whatever that state's energy, the charges +1 and −1 cross 0.31 eV above the valence-band top and 1.92 eV below the conduction-band bottom, so the acceptor level is at least that deep. The charge of +1 may not be stable at all, since the state at a charge of 0 may lie lower.", "Counting from the valence-band top, the study from r²SCAN+rVV10's energies, in the same gap, has (+1/0) unsettled at 0.04 eV; (0/−1) at 0.32 eV. That study's energy at a charge of 0 isn't plain r²SCAN's, whose self-interaction tends to spread a carrier. The trapped hole's energy is taken from its orbital, as calculated in the same structure without that carrier.", "At a charge of −1, it has 4 S at 2.64 Å, where Cd had 4 S at 2.53 Å. At a charge of +1, it has 4 S at 2.54 to 2.70 Å, where Cd had 4 S at 2.53 Å, and lies 0.6 Å off the site, and 2 S atoms have moved 1.1 Å off their sites, and two S have formed a bond of 2.11 Å.", "In HSE06 some of the charge is in a band at a charge of 0, so that state is left out.", "The defect's own relaxation in HSE06 gained 0.01 eV at +1 and 0.00 eV at −1. With self-interaction taken out, the study in r²SCAN traps a hole 0.32 eV from the valence-band top, at a charge of 0. Methods can differ by half an eV or more on such a carrier, even on one structure.", "These further numbers aren't settled. A state at a charge of 0 isn't counted, since some of the charge is in a band. If it is counted, then by HSE06's own states, at +1, 0 and −1, the metastable (0/−1) lies 0.16 eV above the valence-band top. The energy of so spread a hole depends on the cell. At its one k-point, the perfect crystal's highest filled level lies 0.18 eV below the valence-band top, and the hole gains up to 0.11 eV by exchange with itself."], "on DD-RSH-CAM": ["Our DFT code then relaxed the perfect cell and three of the defect's structures in DD-RSH-CAM, on the same lattice but without dispersion forces. The perfect cell's atoms hardly moved. The valence-band top and the gap of 2.81 eV are DD-RSH-CAM's by our DFT code for the crystal's own cell, whose atoms were relaxed likewise, but on a k-mesh and with its symmetry kept. That hardly changed the gap. DD-RSH-CAM's share of exact exchange falls from 100% at short range to 18% at long range, which is the inverse of the crystal's electronic permittivity, and is half way between at 0.4 Å.", "At each structure's end our DFT code searched for a lower electronic state, with the net spin free. The atoms were held in that search, so it can miss a state that is lower only once they have moved. For the states that count it found none more than 0.03 eV lower.", "With r²SCAN+rVV10, VASP also relaxed the states that are stable or nearly so in a larger supercell, of 96 atoms whose images lie 13.5 Å apart, and corrected them likewise. That changed their energies by +0.01 eV at +1, 0.00 eV at 0 and 0.00 eV at −1. DD-RSH-CAM wasn't run in that cell, and its energies at those charges are given the same changes. Any other charge takes the change of the nearest one that was repeated without a trapped carrier. Where its own hole is spread and not trapped, that state takes the change of the one without it.", "As the Fermi level rises through the gap, the defect's charge goes from +1 to −1. (+1/−1) lies 0.66 eV above the valence-band top and 2.15 eV below the conduction-band bottom. It takes more than one electron at once (negative U), and there the charge 0 lies 0.31 eV higher.", "Counting from the valence-band top, the study from r²SCAN+rVV10's energies, in HSE06's gap of 2.2 eV, has (+1/0) unsettled at 0.04 eV; (0/−1) at 0.32 eV. That puts (0/−1) 1.91 eV below HSE06's conduction-band bottom. That study's energy at a charge of 0 isn't plain r²SCAN's, whose self-interaction tends to spread a carrier. The trapped hole's energy is taken from its orbital, as calculated in the same structure without that carrier.", "At a charge of −1, it has 4 S at 2.62 Å, where Cd had 4 S at 2.53 Å. At a charge of +1, it has 4 S at 2.53 to 2.69 Å, where Cd had 4 S at 2.53 Å, and lies 0.6 Å off the site, and 2 S atoms have moved 1.1 Å off their sites, and two S have formed a bond of 2.10 Å.", "The defect's own relaxation in DD-RSH-CAM gained 0.01 eV at +1, 0.02 eV at 0 and 0.01 eV at −1. With self-interaction taken out, the study in r²SCAN traps a hole 0.32 eV from the valence-band top, at a charge of 0. Methods can differ by half an eV or more on such a carrier, even on one structure.", "The following capture's numbers are only for information, and aren't settled, since one of its two states isn't counted as stable. At a charge of 0 the defect can capture an electron from the conduction-band bottom, which frees 2.46 eV. Its luminescence isn't settled, since a carrier has a wide orbital, which in so small a cell gains too much by exchange with itself, so these numbers are only for information. The atoms then move, by 3.5 amu^½ Å in mass-weighted distance, and give 0.40 eV to phonons, so the emission peaks at 2.06 eV. Of that relaxation, 0.11 eV is the correction for the cell's size, mostly for the ions' polarisation beyond it. The motion and its forces are only those within the cell. By the forces that set off that motion, the phonons' mean energy is 23 meV, and so the Huang–Rhys factor is 18. That makes the band 0.22 eV wide at half its height in the cold, and 0.35 eV at 300 K. The two states' parabolas cross 2.7 eV up, which is the classical barrier to capture without light. Any error in DD-RSH-CAM's gap passes into these energies. This capture is at the level (0/−1), 0.35 eV above the valence-band top and 2.46 eV below the conduction-band bottom. That isn't among the levels above, since the state at a charge of 0 misses being stable by 0.31 eV where it comes nearest. In that state, with one unpaired electron and 60% of the atoms' spin on one S, it has 4 S at 2.59 to 2.89 Å, where Cd had 4 S at 2.53 Å."]}, "run_times": ["HSE06 single point, with a search for lower states, in our DFT code (48 atoms): 164 s on 8 vCPUs (AMD EPYC).", "HSE06 relaxation, with a search for lower states, in our DFT code (48 atoms): 53 s on 8 vCPUs (AMD EPYC).", "HSE06 band edges of the host in our DFT code (4 atoms): 5 s on 16 vCPUs (AMD EPYC).", "HSE06 relaxation of the host's own cell in our DFT code (4 atoms): 7 s on 8 vCPUs (AMD EPYC).", "HSE06 relaxation, with a search for lower states, in our DFT code, 3 runs (48 atoms): 17 to 30 s each on one H200.", "DD-RSH-CAM single point, with a search for lower states, in our DFT code (48 atoms): 169 s on 8 vCPUs (AMD EPYC).", "DD-RSH-CAM relaxation, with a search for lower states, in our DFT code (48 atoms): 79 s on 8 vCPUs (AMD EPYC).", "DD-RSH-CAM band edges of the host in our DFT code (4 atoms): 6 s on 16 vCPUs (AMD EPYC).", "DD-RSH-CAM relaxation of the host's own cell in our DFT code (4 atoms): 24 s on 8 vCPUs (Intel Xeon).", "DD-RSH-CAM relaxation, with a search for lower states, in our DFT code, 3 runs (48 atoms): 27 to 47 s each on one H200.", "DD-RSH-CAM single point, with a search for lower states, in our DFT code (48 atoms): 17 s on one H200.", "HSE06 single point of a reference in our DFT code, 2 runs (1 to 2 atoms): 14 to 17 s each on 8 vCPUs (AMD EPYC).", "r²SCAN+rVV10 single point, with a search for lower states, in our DFT code, 4 runs (48 atoms): 29 to 43 s each on 8 vCPUs (AMD EPYC).", "r²SCAN+rVV10 single point of a reference in our DFT code, 2 runs (1 to 2 atoms): 3 to 4 s each on 8 vCPUs (AMD EPYC)."]}